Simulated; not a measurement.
{"formula": "Pt2CuIn", "space_group": "P4/mmm", "property": "surface energy and work function", "of": {"face": "(1 0 0)", "terminations": ["PtCu, with PtIn at 2.02 Å beneath it as cut", "PtIn, with PtCu at 2.02 Å beneath it as cut"]}, "method": {"name": "r²SCAN on a slab", "program": "dft", "known_error": "In our r²SCAN tests, work functions were 0.2 eV too low on average and up to 0.7 (37 faces of 16 crystals), and five elements' mean surface energies within 21% of measurement; compounds' are untested."}, "notes": ["The surface stress is rough: in our test on one face of a metal, it went from 0.8 to 1.9 N/m with the mesh and the thickness.", "The cut breaks 13.1 Cu–In (2.86 Å), 13.1 Pt–Cu (2.76 Å), 13.1 Pt–In (2.76 Å) and 13.1 Pt–Pt (2.86 Å) bonds per nm², for the two new faces together.", "The slab's two sides differ, so its energy and stress are their means, and any pair of numbers is in the order of the terminations.", "The slab is bare and stoichiometric. A learned potential (PET-OMat) chose its cut and starting positions, from which r²SCAN relaxed it, with its middle held. A reconstruction may have been missed, and no other thickness was tried.", "The values leave out spin–orbit coupling.", "The remaining notes are on the crystal's structure and ground state.", "A real form can lie above another if it is made at high pressure or temperature. DFT can also misrank two forms, as r²SCAN puts rutile above anatase, and hcp Co above bcc."], "caution": "The crystal's structure or ground state is in some doubt; see the notes after the results.", "structure": {"cell": {"a": 4.042, "c": 3.774}, "sites": [["Pt", "2e", 0, 0.5, 0.5], ["Cu", "1a", 0, 0, 0], ["In", "1c", 0.5, 0.5, 0]], "relaxed_in": "r²SCAN", "starting_structure": "a calculated one from the Materials Project", "slab": {"atoms": 16, "thickness_A": 16.2, "surface_cell": {"a": 3.77, "b": 4.04, "gamma": 90.0}}}, "values": {"mean_surface_energy_J_per_m2": 1.67, "work_function_eV": [4.93, 4.4], "mean_tensile_surface_stress_averaged_over_directions_N_per_m": 2.1, "outer_atoms_move_out_from_slab_middle_A": [{"Pt": -0.09, "Cu": -0.07}, {"Pt": -0.18, "In": 0.18}]}, "ground_state": {"method": "r²SCAN", "program": "dft", "energy_above_hull_meV_per_atom": 9, "magnetic_order": "none"}, "notes_on_the_results": {"notes": ["The remaining notes are on the crystal's structure and ground state.", "The crystal lies 9 meV per atom above another structure of this formula, one from OQMD in space group I4/mmm."]}, "run_times": {"this_property": ["The learned potential PET-OMat, first guess at the structure, which DFT may not use (4 atoms): 7 s on 4 vCPUs (Intel Xeon).", "The learned potential PET-OMat, screening and relaxations of candidate slabs, 3 runs (at most 112 atoms): from 18 s (1 face) to 82 s (13 faces) on 16 vCPUs (Intel Xeon), summing to 2.0 min.", "r²SCAN relaxation in a fixed cell, 4 runs (cell with vacuum): from 12 s (16 atoms, 81 k-points, 4 steps) to 42 s (32 atoms, 49 k-points, 5 steps) on 16 vCPUs (AMD EPYC), summing to 1.8 min.", "r²SCAN single point, 3 runs (cell with vacuum): from 27 s (16 atoms, 210 k-points) to 62 s (32 atoms, 100 k-points) on 16 vCPUs (AMD EPYC), summing to 2.1 min.", "r²SCAN single point, 5 runs: from 16 s (4 atoms, 3,528 k-points) to 47 s (16 atoms, 196 k-points, cell with vacuum) on 4 vCPUs (AMD EPYC), summing to 2.3 min.", "Together these used 1.7 vCPU-hours.", "These runs were for 4 cuts of its faces together."]}}